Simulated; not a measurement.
{"formula": "LiBO2", "space_group": "I-42d", "property": "effective masses", "method": {"name": "r²SCAN without spin–orbit coupling or phonons, as the bare bands' conductivity masses, averaged over each edge's carriers at 300 K", "program": "The DFT code and BoltzTraP2 26.3.1", "known_error": "In our tests against HSE06 with spin–orbit coupling, r²SCAN's mean masses were 8% off for the electrons of 12 semiconductors and 13% off for the holes of nine, which were mostly too light."}, "notes": ["A carrier's mass is the harmonic mean over directions.", "The distance to the next band is the least at one k-point, among the states within 0.1 eV of the edge.", "Coordinates of k are in the reciprocal axes of the conventional cell.", "The remaining notes are on the crystal's structure and ground state.", "The measured crystal that matches it was made under high pressure, and may be only metastable at normal pressure.", "The gap in r²SCAN is typically 20 to 30% too narrow, by our tests."], "values": {"electron_mass_mₑ": 0.54, "electron_masses_by_direction_mₑ": {"in the ab plane": 0.58, "along c": 0.47}, "electron_density_of_states_mass_mₑ": 0.54, "effective_density_of_conduction_states_at_300_K_per_cm3": 9.9e+18, "conduction_bottom_at": "Γ", "distance_to_the_next_conduction_band_eV": 0.94, "hole_mass_mₑ": 1.9, "hole_masses_by_direction_mₑ": {"in the ab plane": 2.0, "along c": 1.6}, "hole_density_of_states_mass_mₑ": 4.7, "effective_density_of_valence_states_at_300_K_per_cm3": 2.5e+20, "valence_top_at": "zone-boundary point k = (0.5, 0, 0.5)", "distance_to_the_next_valence_band_eV": 0.19}, "structure": {"cell": {"a": 4.177, "c": 6.535}, "sites": [["Li", "4a", 0, 0, 0], ["B", "4b", 0, 0, 0.5], ["O", "8d", 0.3412, 0.25, 0.125]], "relaxed_in": "r²SCAN", "starting_structure": "a measured one from the Crystallography Open Database"}, "ground_state": {"method": "r²SCAN", "program": "dft", "energy_above_hull_meV_per_atom": 0, "magnetic_order": "none"}, "run_times": {"this_property": ["r²SCAN single point with band energies, 5 runs (8 atoms, 144 k-points): from 3 s (bands at 102 k-points) to 8 s (bands at 320 k-points) on 4 vCPUs (AMD EPYC), summing to 29 s.", "BoltzTraP2, band interpolation and Boltzmann transport (8 atoms, 3 bands, 515 irreducible k-points): 9 s on 4 vCPUs (AMD EPYC).", "Together these used 2.5 vCPU-minutes."]}}